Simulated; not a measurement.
{"material": "ZrN on Ga₂AsSb(001)", "family": "semiconductors under one contact", "design": {"semiconductor": "Ga2AsSb", "face": "(001)", "contact": "ZrN"}, "name": "ZrN on Ga₂AsSb(001)", "semiconductor": "Ga2AsSb", "semiconductor_face": "(001)", "contact": "ZrN", "contact_structure": "rock salt", "contact_space_group": "Fm-3m", "spin": "none, so any magnetic order is left out", "terminating_element": null, "segregated_element": null, "method": "Periodic cells of alternating semiconductor and contact, each with two interfaces and its own orientation of the contact, which takes the strain. The learned potential PET-MAD chose each cell's endings and arrangement. Our DFT code then relaxed all but the semiconductor's middle in r²SCAN (PAW, 480 eV). A barrier joins r²SCAN's Fermi level to the bulk's HSE06 band edges through the electrostatic potential in that middle, with spin–orbit coupling in the valence edge. It and the interface energy are means of the cell's two interfaces. The interface energy is against the bulk semiconductor and the strained contact, whose strain energy is the learned potential's, at the chemical potentials given, which are in the middle of any range that is left free, and against the pure element for any added atoms. That with no reservoir has each cell at the potentials that favour it least, of those that the two crystals allow with the difference between the two mixed elements held as given. A relaxation has settled once its forces are under 0.12 eV/Å and the next step promises under 0.03 eV, or once they are under 0.35 eV/Å and two steps have gained under 0.03 eV.", "check_against_measurements": {"summary": "The calculated electron barriers were compared with 84 published values, for cleanly laid metals and a few silicides on 16 semiconductors, and their difference between two semiconductors under one contact was 0.42 eV off (root mean square), or 0.38 eV without two partly finished cases. Diamond, SiC, GaN and ZnO were then set aside, as their barriers had been 0.6 to 1.2 eV off in separate checks of changing the contact, and on the other eleven it was 0.30 eV off, against 0.58 eV for predicting none, with barriers that were 0.16 eV too low on average, and nearly 0.4 eV on ZnS, ZnTe and CdTe. The difference between two contacts on one III–V crystal was worse than predicting none, and so was that between two nitrides or other such compounds on Si or Ge. On Ge, counting a later comparison, six of the seven contacts that were calculated under 0.35 eV measure 0.49 to 0.60. The ordered alloys, InAs, GaSb, AlSb, AlP, BP, BAs, BeTe, CdSe, the polar faces of CdS, compound contacts on any of these but Si and Ge, hole barriers, interface energies and the effect of changing the face are unchecked.", "properties": {"electron barrier": {"bar": "missed, with an error in a change of 0.42 eV, against a bar of 0.40 and 1.50 for predicting no change, once two partly finished cases are counted", "least_change_taken_as_resolved": "0.45 eV"}}, "failed": {"a barrier's change between two contacts on one III–V crystal": "an error in a change of 0.22 eV, against a bar of 0.40 and 0.17 for predicting no change", "a barrier's change between two nitrides or other such compounds on Si or Ge": "an error in a change of 0.36 eV, against a bar of 0.40 and 0.26 for predicting no change"}}, "notes": ["with one cell, the barrier is that of the arrangement found, and another search could give a different one", "arsenic's chemical potential is against its layers as r²SCAN relaxed them, which lie much further apart than in grey arsenic", "every interface is clean and at 0 K; the search lets the outer 3 to 4 Å of each crystal mix, which for a reactive metal can take up most or all of the contact, as that may be only 11 Å thick", "the search is short and can miss the lowest arrangement, and the barriers have no image lowering or band bending", "the k-mesh is shifted to leave out the zone's centre, so states at a band's very edge aren't sampled; a negative barrier means that the Fermi level lies in the band, and its size is rough", "VASP supplied the band edges' small steps from the k-mesh to the true extrema, and the spin–orbit shift", "the two mixed elements' chemical potentials differ as the energies of formation of GaAs and GaSb do, or as nearly as the contact allows", "Ga₂AsSb is an ordered crystal, which stands for the alloy with equal parts", "a parent compound's calculated gap is 0.2 to 0.4 eV too narrow, so this crystal's is probably narrower than the real alloy's"], "caution": "Some of these results are doubtful; see the notes after them.", "electron_barrier_eV": 0.33, "hole_barrier_eV": 0.08, "hse06_band_gap_eV": 0.41, "interface_energy_J_per_m2": 1.28, "interface_energy_with_no_reservoir_J_per_m2": 1.37, "values_are": "means over the cells", "cells_without_a_result": 0, "barrier_standard_error_eV": 0.14, "barrier_standard_error_is": "from the 0.14 eV by which such a contact's cells usually scatter", "chemical_potentials_against_the_elements_eV": {"Ga": -0.2, "As": -0.63, "Sb": -0.2, "Zr": -1.94, "N": -1.94}, "cells": [{"contact_face": "(100)", "contact_strains_percent": [1.8, 1.8], "area_angstrom2": 87.2, "formula": "As20Ga40N48Sb25Zr48", "electron_barrier_eV": 0.33, "hole_barrier_eV": 0.08, "interface_energy_J_per_m2": 1.28, "k_mesh": [4, 4, 1], "largest_force_eV_per_angstrom": 0.071, "relaxation_settled": true, "thickest_mixed_layer_angstrom": 0.0, "contact_atoms": 96, "contact_atoms_over_3.6_angstrom_from_the_semiconductors": 69, "structure_from_the_learned_potential": {"lattice_angstrom": [[4.176, 8.351, 0.0], [-8.351, 4.176, 0.0], [-2.477, 3.263, 40.888]], "species": ["N", "N", "Zr", "Zr", "N", "N", "N", "N", "Zr", "Zr", "Zr", "Zr", "N", "N", "Zr", "Zr", "N", "N", "N", "N", "N", "N", "Zr", "Zr", "Zr", "Zr", "Zr", "Zr", "N", "N", "Zr", "Zr", "Sb", "Sb", "Sb", "Sb", "Sb", "Ga", "Ga", "Ga", "Ga", "Ga", "As", "As", "As", "As", "As", "Ga", "Ga", "Ga", "Ga", "Ga", "Sb", "Sb", "Sb", "Sb", "Sb", "Ga", "Ga", "Ga", "Ga", "Ga", "As", "As", "As", "As", "As", "Ga", "Ga", "Ga", "Ga", "Ga", "Sb", "Sb", "Sb", "Sb", "Sb", "Ga", "Ga", "Ga", "Ga", "Ga", "As", "As", "As", "As", "As", "Ga", "Ga", "Ga", "Ga", "Ga", "Sb", "Sb", "Sb", "Sb", "Sb", "Ga", "Ga", "Ga", "Ga", "Ga", "As", "As", "As", "As", "As", "Ga", "Ga", "Ga", "Ga", "Ga", "Sb", "Sb", "Sb", "Sb", "Sb", "N", "N", "Zr", "Zr", "Zr", "Zr", "N", "Zr", "N", "N", "N", "Zr", "Zr", "N", "N", "Zr", "Zr", "Zr", "N", "Zr", "Zr", "N", "N", "N", "N", "Zr", "Zr", "Zr", "N", "Zr", "N", "N", "N", "N", "N", "N", "N", "N", "N", "N", "Zr", "Zr", "Zr", "Zr", "Zr", "Zr", "Zr", "Zr", "N", "N", "N", "N", "N", "N", "N", "N", "Zr", "Zr", "Zr", "Zr", "Zr", "Zr", "Zr", "Zr"], "cartesian_positions_angstrom": [[-3.653, 5.769, -15.337], [-0.518, 6.778, -15.334], [-5.733, 6.812, -15.437], [1.558, 5.732, -15.436], [-6.788, 4.729, -15.336], [2.616, 7.817, -15.334], [0.51, 3.649, -15.33], [-4.682, 8.897, -15.329], [-0.547, 1.575, -15.425], [-3.628, 10.971, -15.424], [0.516, 8.872, -15.41], [-4.691, 3.674, -15.412], [-2.632, 2.611, -15.316], [-1.54, 9.935, -15.315], [-1.585, 4.701, -15.405], [-2.591, 7.844, -15.402], [-5.732, 6.841, -13.23], [1.565, 5.704, -13.23], [0.563, 8.777, -13.197], [-4.732, 3.767, -13.198], [-3.554, 11.009, -13.189], [-0.616, 1.537, -13.189], [-6.782, 4.739, -13.157], [2.61, 7.807, -13.156], [-4.694, 8.891, -13.136], [0.52, 3.653, -13.135], [-3.672, 5.787, -13.115], [-0.5, 6.757, -13.112], [-2.584, 7.875, -13.106], [-1.587, 4.67, -13.107], [-2.598, 2.604, -13.082], [-1.573, 9.941, -13.083], [0.012, 10.443, -10.433], [0.933, 2.103, -10.28], [-5.109, 10.438, -10.275], [-4.505, 6.249, -10.13], [0.33, 6.285, -10.133], [4.176, 8.359, -8.747], [-4.235, 4.066, -8.696], [0.058, 8.466, -8.696], [0.119, 4.14, -8.604], [-4.298, 8.395, -8.605], [-6.293, 4.092, -7.289], [2.088, 4.18, -7.127], [2.117, 8.444, -7.289], [-2.08, 4.153, -7.371], [-2.098, 8.384, -7.373], [-2.096, 10.399, -5.906], [-6.268, 6.192, -5.889], [2.092, 6.344, -5.888], [-2.08, 2.137, -5.905], [-2.088, 6.269, -5.97], [-4.176, 2.088, -4.326], [-4.176, 6.264, -4.326], [-4.176, 10.439, -4.326], [0.0, 2.088, -4.326], [0.0, 6.264, -4.326], [-4.176, 4.176, -2.748], [-4.176, 8.351, -2.748], [0.0, 0.0, -2.748], [0.0, 4.176, -2.748], [0.0, 8.351, -2.748], [-6.264, 4.176, -1.374], [2.088, 4.176, -1.374], [2.088, 8.351, -1.374], [-2.088, 4.176, -1.374], [-2.088, 8.351, -1.374], [-2.088, 10.439, 0.0], [-6.264, 6.264, 0.0], [2.088, 6.264, 0.0], [-2.088, 2.088, 0.0], [-2.088, 6.264, 0.0], [-4.176, 2.088, 1.579], [-4.176, 6.264, 1.579], [-4.176, 10.439, 1.579], [0.0, 2.088, 1.579], [0.0, 6.264, 1.579], [-4.176, 4.176, 3.158], [-4.176, 8.351, 3.158], [0.0, 0.0, 3.158], [0.0, 4.176, 3.158], [0.0, 8.351, 3.158], [-6.264, 4.176, 4.531], [2.088, 4.176, 4.531], [2.088, 8.351, 4.531], [-2.088, 4.176, 4.531], [-2.088, 8.351, 4.531], [-2.099, 10.44, 5.897], [-6.252, 6.267, 5.908], [2.066, 6.268, 5.918], [-2.067, 2.088, 5.915], [-2.094, 6.259, 5.916], [-4.179, 2.106, 7.459], [-4.186, 10.428, 7.48], [-4.177, 6.254, 7.509], [0.031, 2.12, 7.509], [-0.023, 6.215, 7.524], [-0.082, 8.364, 9.002], [-8.271, 4.178, 9.031], [-4.252, 8.353, 9.076], [-4.121, 4.156, 9.087], [0.013, 4.156, 9.191], [2.078, 8.367, 10.242], [-2.18, 8.364, 10.405], [-6.176, 4.154, 10.464], [-2.094, 4.16, 10.562], [-6.247, 8.347, 10.598], [2.111, 6.422, 11.739], [-2.105, 1.952, 11.767], [-2.164, 6.338, 11.856], [-2.1, 10.413, 11.848], [-6.145, 6.178, 11.959], [0.011, 6.714, 13.293], [-0.03, 1.55, 13.361], [-4.214, 11.144, 13.39], [-0.038, 9.628, 13.391], [-4.07, 6.237, 13.654], [2.22, 4.823, 16.316], [-0.947, 3.834, 16.324], [-4.045, 7.979, 16.292], [0.135, 5.895, 16.31], [-3.029, 4.839, 16.317], [-0.878, 9.028, 16.343], [-2.955, 10.005, 16.388], [-1.948, 1.714, 16.358], [1.227, 7.976, 16.387], [-4.037, 2.815, 16.407], [-1.92, 6.965, 16.386], [1.14, 2.718, 16.354], [3.279, 6.915, 16.36], [-5.203, 5.851, 16.455], [0.139, 0.613, 16.46], [-6.145, 3.788, 16.426], [2.212, 4.832, 18.616], [-0.922, 3.82, 18.62], [-4.048, 7.956, 18.532], [-1.953, 6.933, 18.62], [1.186, 7.961, 18.634], [-1.953, 1.714, 18.541], [-3.011, 4.862, 18.543], [1.154, 2.752, 18.544], [0.135, 5.892, 18.542], [-4.03, 2.758, 18.647], [-3.002, 10.024, 18.644], [-5.095, 5.898, 18.648], [-0.891, 9.019, 18.551], [0.114, 0.659, 18.663], [3.274, 6.91, 18.571], [-6.137, 3.784, 18.569], [1.179, 7.97, 20.933], [2.22, 4.839, 20.922], [-2.998, 10.056, 20.935], [-1.955, 6.928, 20.926], [-0.912, 3.8, 20.923], [0.134, 0.661, 20.947], [-5.09, 5.884, 20.938], [-4.043, 2.753, 20.935], [-2.998, 4.843, 20.908], [-1.956, 1.712, 20.902], [1.169, 2.76, 20.903], [-6.133, 3.789, 20.912], [-0.909, 9.012, 20.906], [0.133, 5.882, 20.898], [3.262, 6.918, 20.91], [-4.047, 7.971, 20.908], [0.134, 5.885, 23.161], [1.178, 2.754, 23.174], [-4.045, 7.97, 23.179], [-3.001, 4.839, 23.172], [-1.95, 1.709, 23.171], [3.269, 6.928, 23.184], [-6.13, 3.793, 23.178], [-0.91, 9.013, 23.165], [-4.04, 2.749, 23.198], [1.185, 7.972, 23.2], [0.136, 0.663, 23.204], [-3.006, 10.053, 23.204], [-1.963, 6.925, 23.199], [-0.913, 3.8, 23.195], [2.226, 4.843, 23.2], [-5.091, 5.886, 23.201]]}, "structure_relaxed_in_r2scan": {"lattice_angstrom": [[4.176, 8.351, 0.0], [-8.351, 4.176, 0.0], [-2.595, 3.219, 40.746]], "species": ["N", "N", "Zr", "Zr", "N", "N", "N", "N", "Zr", "Zr", "Zr", "Zr", "N", "N", "Zr", "Zr", "N", "N", "N", "N", "N", "N", "Zr", "Zr", "Zr", "Zr", "Zr", "Zr", "N", "N", "Zr", "Zr", "Sb", "Sb", "Sb", "Sb", "Sb", "Ga", "Ga", "Ga", "Ga", "Ga", "As", "As", "As", "As", "As", "Ga", "Ga", "Ga", "Ga", "Ga", "Sb", "Sb", "Sb", "Sb", "Sb", "Ga", "Ga", "Ga", "Ga", "Ga", "As", "As", "As", "As", "As", "Ga", "Ga", "Ga", "Ga", "Ga", "Sb", "Sb", "Sb", "Sb", "Sb", "Ga", "Ga", "Ga", "Ga", "Ga", "As", "As", "As", "As", "As", "Ga", "Ga", "Ga", "Ga", "Ga", "Sb", "Sb", "Sb", "Sb", "Sb", "Ga", "Ga", "Ga", "Ga", "Ga", "As", "As", "As", "As", "As", "Ga", "Ga", "Ga", "Ga", "Ga", "Sb", "Sb", "Sb", "Sb", "Sb", "N", "N", "Zr", "Zr", "Zr", "Zr", "N", "Zr", "N", "N", "N", "Zr", "Zr", "N", "N", "Zr", "Zr", "Zr", "N", "Zr", "Zr", "N", "N", "N", "N", "Zr", "Zr", "Zr", "N", "Zr", "N", "N", "N", "N", "N", "N", "N", "N", "N", "N", "Zr", "Zr", "Zr", "Zr", "Zr", "Zr", "Zr", "Zr", "N", "N", "N", "N", "N", "N", "N", "N", "Zr", "Zr", "Zr", "Zr", "Zr", "Zr", "Zr", "Zr"], "cartesian_positions_angstrom": [[-3.661, 5.761, -15.302], [-0.532, 6.786, -15.297], [-5.697, 6.793, -15.397], [1.549, 5.782, -15.398], [-6.799, 4.715, -15.301], [2.603, 7.824, -15.292], [0.506, 3.655, -15.294], [-4.693, 8.892, -15.29], [-0.602, 1.546, -15.395], [-3.603, 10.946, -15.39], [0.477, 8.888, -15.369], [-4.694, 3.627, -15.374], [-2.638, 2.608, -15.273], [-1.556, 9.93, -15.259], [-1.633, 4.717, -15.376], [-2.569, 7.867, -15.376], [-5.752, 6.839, -13.194], [1.56, 5.704, -13.202], [0.54, 8.791, -13.185], [-4.735, 3.75, -13.185], [-3.58, 11.011, -13.178], [-0.61, 1.539, -13.17], [-6.809, 4.757, -13.126], [2.615, 7.808, -13.116], [-4.735, 8.896, -13.098], [0.523, 3.634, -13.111], [-3.7, 5.788, -13.074], [-0.495, 6.735, -13.074], [-2.594, 7.866, -13.104], [-1.599, 4.678, -13.088], [-2.593, 2.616, -13.052], [-1.587, 9.942, -13.048], [-0.022, 10.44, -10.406], [0.896, 2.08, -10.253], [-5.053, 10.444, -10.256], [-4.563, 6.245, -10.117], [0.399, 6.282, -10.121], [4.178, 8.355, -8.716], [-4.241, 4.061, -8.692], [0.063, 8.464, -8.695], [0.128, 4.138, -8.597], [-4.3, 8.389, -8.593], [-6.291, 4.067, -7.265], [2.088, 4.175, -7.108], [2.115, 8.46, -7.268], [-2.082, 4.158, -7.366], [-2.092, 8.368, -7.364], [-2.097, 10.373, -5.893], [-6.27, 6.174, -5.885], [2.094, 6.353, -5.886], [-2.079, 2.153, -5.895], [-2.088, 6.263, -5.962], [-4.176, 2.088, -4.326], [-4.176, 6.264, -4.326], [-4.176, 10.439, -4.326], [0.0, 2.088, -4.326], [0.0, 6.264, -4.326], [-4.176, 4.176, -2.748], [-4.176, 8.351, -2.748], [0.0, 0.0, -2.748], [0.0, 4.176, -2.748], [0.0, 8.351, -2.748], [-6.264, 4.176, -1.374], [2.088, 4.176, -1.374], [2.088, 8.351, -1.374], [-2.088, 4.176, -1.374], [-2.088, 8.351, -1.374], [-2.088, 10.439, 0.0], [-6.264, 6.264, 0.0], [2.088, 6.264, 0.0], [-2.088, 2.088, 0.0], [-2.088, 6.264, 0.0], [-4.176, 2.088, 1.579], [-4.176, 6.264, 1.579], [-4.176, 10.439, 1.579], [0.0, 2.088, 1.579], [0.0, 6.264, 1.579], [-4.176, 4.176, 3.158], [-4.176, 8.351, 3.158], [0.0, 0.0, 3.158], [0.0, 4.176, 3.158], [0.0, 8.351, 3.158], [-6.264, 4.176, 4.531], [2.088, 4.176, 4.531], [2.088, 8.351, 4.531], [-2.088, 4.176, 4.531], [-2.088, 8.351, 4.531], [-2.086, 10.44, 5.892], [-6.246, 6.265, 5.904], [2.074, 6.27, 5.918], [-2.056, 2.086, 5.913], [-2.081, 6.26, 5.912], [-4.164, 2.11, 7.446], [-4.17, 10.44, 7.466], [-4.165, 6.265, 7.49], [0.045, 2.126, 7.507], [-0.013, 6.231, 7.522], [-0.066, 8.382, 9.009], [-8.234, 4.183, 9.031], [-4.225, 8.364, 9.052], [-4.086, 4.166, 9.058], [0.038, 4.168, 9.177], [2.109, 8.376, 10.24], [-2.165, 8.392, 10.397], [-6.131, 4.163, 10.441], [-2.073, 4.17, 10.533], [-6.208, 8.362, 10.564], [2.165, 6.427, 11.737], [-2.08, 1.967, 11.76], [-2.138, 6.345, 11.828], [-2.059, 10.441, 11.854], [-6.095, 6.2, 11.918], [0.04, 6.695, 13.263], [0.03, 1.66, 13.339], [-4.153, 11.284, 13.375], [0.007, 9.589, 13.384], [-4.043, 6.226, 13.586], [2.091, 4.773, 16.278], [-1.076, 3.781, 16.297], [-4.188, 7.917, 16.235], [0.023, 5.847, 16.248], [-3.176, 4.775, 16.246], [-1.021, 9.008, 16.27], [-3.091, 9.952, 16.344], [-2.068, 1.643, 16.276], [1.104, 7.918, 16.358], [-4.188, 2.773, 16.367], [-2.055, 6.906, 16.361], [1.001, 2.654, 16.286], [3.173, 6.879, 16.29], [-5.321, 5.809, 16.395], [-0.009, 0.577, 16.403], [-6.295, 3.748, 16.363], [2.076, 4.789, 18.562], [-1.066, 3.82, 18.565], [-4.171, 7.907, 18.466], [-2.067, 6.876, 18.555], [1.006, 7.89, 18.571], [-2.091, 1.664, 18.46], [-3.139, 4.81, 18.461], [1.032, 2.705, 18.482], [-0.0, 5.84, 18.473], [-4.133, 2.702, 18.582], [-3.12, 9.914, 18.583], [-5.172, 5.878, 18.573], [-1.028, 8.965, 18.474], [-0.043, 0.627, 18.597], [3.137, 6.865, 18.506], [-6.265, 3.743, 18.499], [1.058, 7.922, 20.869], [2.09, 4.789, 20.86], [-3.133, 10.026, 20.872], [-2.084, 6.877, 20.876], [-1.031, 3.74, 20.867], [0.01, 0.61, 20.872], [-5.234, 5.831, 20.864], [-4.185, 2.707, 20.864], [-3.178, 4.739, 20.81], [-2.035, 1.645, 20.809], [1.027, 2.638, 20.818], [-6.312, 3.76, 20.832], [-1.035, 9.047, 20.807], [0.057, 5.803, 20.798], [3.198, 6.916, 20.826], [-4.226, 7.955, 20.806], [-0.006, 5.841, 23.061], [1.053, 2.716, 23.07], [-4.163, 7.917, 23.071], [-3.118, 4.803, 23.067], [-2.091, 1.664, 23.061], [3.13, 6.871, 23.07], [-6.257, 3.745, 23.064], [-1.041, 8.95, 23.068], [-4.134, 2.688, 23.124], [0.974, 7.896, 23.121], [-0.029, 0.627, 23.131], [-3.106, 9.92, 23.126], [-2.071, 6.858, 23.104], [-1.07, 3.837, 23.115], [2.075, 4.811, 23.127], [-5.133, 5.867, 23.129]]}}], "notes_on_the_results": {"notes": ["in cell 1 the two interfaces together are rich in the semiconductor's anions, as the search could choose among a face's endings and add atoms; a real contact with fewer to draw on could have another barrier", "the search could add or remove atoms at the chemical potentials given, as if from a reservoir, and the interface energy includes what that gained; had the two crystals been their only source, with pure elements left over or the alloy's proportions shifted, the same cells would give 1.37 J/m², or less if those elements reacted in turn", "along (001) this ordered alloy is a stack of pure planes, and the search tried only three of each face's four endings, so which parent compound's layer meets the contact, and a surplus of up to a plane, may come from that limit or from only a slight preference"]}, "run_times": ["structure search with the learned potential PET-MAD, 6 runs (99 to 234 atoms): 589 to 962 s each on 16 vCPUs (AMD EPYC).", "r²SCAN relaxation in our DFT code (181 atoms): 783 s on 16 vCPUs (AMD EPYC).", "r²SCAN single point in our DFT code (181 atoms): 639 s on 60 vCPUs (AMD EPYC)."]}